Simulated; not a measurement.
{"formula": "BaGa2Sb2", "space_group": "R-3m", "property": "Bader charges", "method": {"name": "r²SCAN+rVV10, with Bader's analysis of the density", "program": "our DFT code", "known_error": "In our tests on over 100 crystals, our DFT code's and VASP's mean charges of an element differed by 0.01 e in the median, and by about 0.3 e at most, in perchlorates, where our DFT code's match a calculation with all the electrons."}, "notes": ["A Bader charge is not an oxidation state: in a salt it's usually smaller, and in an alloy it also counts how the atoms share the space.", "Our own script averages the atoms' charges, and gives any maximum of the density on a bond between two like atoms of a non-metal or metalloid to those atoms.", "Electrons between the atoms, as in an electride, count as an atom's unless the density has a maximum there.", "The values leave out spin–orbit coupling.", "The remaining notes are on the crystal's structure and ground state.", "The ground state's two gaps alone don't show whether spin–orbit coupling has inverted the bands."], "caution": "The crystal's structure or ground state is in some doubt; see the notes after the results.", "structure": {"cell": {"a": 4.424, "c": 27.201}, "sites": [["Ba", "3a", 0, 0, 0], ["Ga", "6c", 0, 0, 0.4553], ["Sb", "6c", 0, 0, 0.2468]], "relaxed_in": "r²SCAN+rVV10", "starting_structure": "a calculated one from the Alexandria database"}, "values": {"mean_charges_e": {"Ba": 1.25, "Ga": 0.28, "Sb": -0.91}, "mean_basin_volumes_Å3": {"Ba": 29.1, "Ga": 21.8, "Sb": 40.5}}, "ground_state": {"method": "r²SCAN+rVV10", "program": "our DFT code", "energy_above_hull_meV_per_atom": 60, "magnetic_order": "none"}, "notes_on_the_results": {"notes": ["The remaining notes are on the crystal's structure and ground state.", "The crystal lies 60 meV per atom above another structure of this formula, a measured one (COD 4319982) in space group Pnma.", "The ground state's bands, in r²SCAN+rVV10, touch or overlap only slightly, and that functional can close a real gap."]}, "run_times": {"this_property": ["Our DFT code, r²SCAN+rVV10 single point with Bader charges (5 atoms, 338 k-points): 18 s on 4 vCPUs (Intel Xeon)."]}}